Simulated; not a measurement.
{"formula": "CdS", "space_group": "R3m", "property": "lattice thermal conductivity", "of": {"temperature_K": 600}, "method": {"name": "the phonons' Boltzmann equation with three-phonon, four-phonon and isotope scattering, and wave-like tunnelling between branches, on forces from r²SCAN+rVV10", "program": "The DFT code, phono3py 4.13 and FourPhonon 1.3, with our own scripts for the force constants", "known_error": "In our tests near 300 K, some in PBEsol, crystals that were too anharmonic for this method or had imaginary modes came out at 0.3 to 4 times the measured value."}, "notes": ["An element's sites are numbered in the order in which the structure lists them.", "Wavevectors q are in the reciprocal axes of the conventional cell.", "The remaining notes are on the crystal's structure and ground state.", "The gap in r²SCAN+rVV10 is typically 20 to 30% too narrow, by our tests."], "caution": "Some of these results are doubtful; see the notes after them.", "values": {"conductivity_W_per_m_K": null}, "structure": {"cell": {"a": 4.142, "c": 50.553}, "sites": [["Cd", "3a", 0, 0, 0], ["Cd", "3a", 0, 0, 0.1333], ["Cd", "3a", 0, 0, 0.2666], ["Cd", "3a", 0, 0, 0.4], ["Cd", "3a", 0, 0, 0.5333], ["S", "3a", 0, 0, 0.0502], ["S", "3a", 0, 0, 0.1835], ["S", "3a", 0, 0, 0.3168], ["S", "3a", 0, 0, 0.4502], ["S", "3a", 0, 0, 0.5835]], "relaxed_in": "r²SCAN+rVV10", "starting_structure": "a calculated one from the Alexandria database"}, "ground_state": {"method": "r²SCAN+rVV10", "program": "dft", "energy_above_hull_meV_per_atom": 0, "magnetic_order": "none"}, "notes_on_the_results": {"notes": ["The conductivity isn't settled, since in displacements as large as thermal motion's at 600 K the cubic forces are 34.1% of the harmonic ones, and we trust force constants of the lattice at rest only up to 30%. Its phonons' widths are on average 2.7% of their frequencies. The fitted force constants give no imaginary phonon.", "The solution itself came to 3.60 W/(m K), as a mean over directions. That and the figures below may be far off, and count as no values. In our tests, crystals that were too anharmonic mostly came out at 0.4 to 0.9 times their measured conductivities, but CuI at 4 times. The force constants were fitted to the forces in 142 randomly displaced supercells, with Born charges found by perturbation theory with r²SCAN.", "By direction, the solution came to 3.56 W/(m K) in the plane of a and b, and 3.66 along c.", "The heat capacity is 1.62 MJ/(m³ K). In displacements as large as classical thermal motion's, the cubic forces are 34% of the harmonic ones. The strongest bonds set that figure, which says little of a loosely held atom. Over all the modes, most of which carry little heat, the phonons' widths are on average 2.7% of their frequencies, and would be 1.0% without four-phonon scattering. Four-phonon collisions make 50% of the scattering of those that carry the heat.", "Half of the heat is carried by phonons below 36 cm⁻¹, and nine tenths below 81, in a spectrum that reaches 300 and whose widest gap runs from 144 to 231. Half is carried by free paths of over 35 nm, in modes that hold 1.4% of the heat capacity. Half is carried by phonons that are faster than 1.7 km/s, and half by those that live longer than 17 ps. These medians follow whichever modes still carry the heat, so more scattering can raise them.", "By frequency, in steps of 20 cm⁻¹ from zero, the shares of the heat are 15, 39, 25, 10, 2 and 3%, with 5% above 120. By branch, counted from the lowest at each wavevector, the first 6 carry 14, 16, 15, 8, 11 and 2%, and the other 24 together 34%.", "These are the 8 modes with the largest shares of the heat on this mesh of 867 wavevectors, each with its number of equivalent wavevectors, its frequency, speed and lifetime, and their joint share: branch 3 at q = (1/17, 0, 0), ×6, 23 cm⁻¹, 4.2 km/s, 87 ps, 8.1%; branch 5 at q = (0, 0, 1), a wave that triples the cell, ×2, 30 cm⁻¹, 4.4 km/s, 53 ps, 2.8%; branch 2 at q = (1/17, 0, 0), ×6, 10 cm⁻¹, 1.8 km/s, 140 ps, 2.4%; branch 1 at q = (1/17, 0, 0), ×6, 10 cm⁻¹, 1.7 km/s, 150 ps, 2.3%; branch 5 at q = (0, 1/17, 1), ×6, 34 cm⁻¹, 3.9 km/s, 26 ps, 2.2%; branch 2 at q = (1/17, 0, 1), ×6, 19 cm⁻¹, 2.4 km/s, 58 ps, 1.8%; branch 2 at q = (0, 1/17, 1), ×6, 18 cm⁻¹, 2.2 km/s, 65 ps, 1.8%; branch 5 at q = (1/17, 0, 1), ×6, 34 cm⁻¹, 4.0 km/s, 19 ps, 1.8%. The modes nearest Γ also stand for the longer waves that the mesh misses, so their shares, and those of the lowest frequencies, depend on the mesh. The four-phonon rates are sampled at random, so the lifetime and share of a mode that is scattered mostly that way can be far off.", "It would be 142% higher without four-phonon scattering, 1% higher with one isotope of each element, and 1% lower by relaxation times, which treat every collision as resisting the flow. The rise without four-phonon scattering is more than those collisions' share suggests, partly since it rests on modes with little other scattering, which are sampled coarsely. Tunnelling between modes gives 5% of it, or 0.17 W/(m K), which is left out of the shares of the heat above. Our own correction for the longest sound waves, which phono3py's mesh samples poorly, gives 11% of the conductivity. In grains of 100 nm, whose walls scatter every phonon, it is 2.40 W/(m K), or 67% as much. That includes 0.17 W/(m K) of tunnelling, which was calculated again with the walls' scattering added to the modes' widths. Of the heat in those grains, tunnelling aside, half is carried below 47 cm⁻¹ and nine tenths below 109, and the lowest three branches carry 34%. With tunnelling, the conductivity within such a grain is 2.42 W/(m K) along a, 2.42 along b and 2.37 along c. Tunnelling isn't calculated again for the mean values without four-phonon scattering and with one isotope of each element, but is held at 0.17 W/(m K).", "By the fitted force constants, the lowest optical mode at Γ is 28 cm⁻¹, moving the atoms mostly perpendicular to c, with 80% of its kinetic energy on Cd (31% on Cd5 and 26% on Cd1) and 20% on S; and the lowest mode of the waves that double the cell, at q = (0, 0, 3/2), is 16 cm⁻¹, moving the atoms mostly perpendicular to c, with 78% of its kinetic energy on Cd (31% on Cd2 and 20% on Cd5) and 22% on S. Under 40 cm⁻¹ the fit can be off by tens of cm⁻¹, and can hide a weak instability. A mode can be low because its atoms are heavy, so these shares needn't show which atom is held most loosely.", "A separate calculation of its harmonic spectrum, by frozen waves, found no imaginary mode at its own wavevectors."]}, "run_times": {"this_property": ["Drawing of randomly displaced supercells: 2 s on 4 vCPUs (AMD EPYC).", "r²SCAN+rVV10 single point, 124 runs: from 5 s (40 atoms, 6 k-points) to 35 s (50 atoms, 24 k-points) on 16 vCPUs (AMD EPYC), summing to 22 min.", "r²SCAN+rVV10 single point, 22 runs: from 16 s (30 atoms, 8 k-points) to 25 s (40 atoms, 4 k-points) on 4 vCPUs (AMD EPYC), summing to 6.9 min.", "r²SCAN DFPT permittivity and Born charges with their ground state (10 atoms, 100 k-points, further k-points of its own for the field's response): 31 s on 16 vCPUs (AMD EPYC).", "phono3py and FourPhonon, phonon Boltzmann transport with three-phonon scattering and randomly sampled four-phonon processes, after a fit of force constants to given forces (10 atoms, 867 three-phonon q-points): 3.0 min on 16 vCPUs (AMD EPYC).", "Together these used 7.2 vCPU-hours."]}}